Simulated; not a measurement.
{"formula": "NiRhZn", "space_group": "P-3m1", "property": "plasma frequency and Fermi velocity", "method": {"name": "r²SCAN", "program": "The DFT code and BoltzTraP2 26.3.1", "known_error": "In our tests on 28 metals, its plasma frequencies missed the measured ones by 13% in the median and were mostly too high, most of all in the magnets Fe and FeSn, at 1.7 and 2.6 times the measured."}, "notes": ["BoltzTraP2 interpolated the bands from 306 irreducible k-points. The sums over the Fermi surface are at 300 K, without spin–orbit coupling. The plasma frequency is Drude's, unscreened. All electrons are taken to have one mean free path λ, which isn't calculated. Correlations that make electrons heavier are left out.", "These are the figures of the magnetic order that is given, and can change much with that order.", "The remaining notes are on the crystal's structure and ground state.", "r²SCAN can give a metal moments that are too large, or that the real one lacks, and can choose the wrong order."], "values": {"plasma_frequency_eV": 3.99, "rms_fermi_velocity_1e5_m_per_s": 4.33, "resistivity_times_mean_free_path_1e-16_ohm_m2": 18.0, "lowest_plasma_frequency_eV": 3.82, "highest_plasma_frequency_eV": 4.32, "resistivity_times_mean_free_path_along_best_axis_1e-16_ohm_m2": 18.0, "resistivity_times_mean_free_path_along_worst_axis_1e-16_ohm_m2": 18.1, "spin_polarisation_of_current_percent": 72}, "structure": {"cell": {"a": 4.141, "c": 5.057}, "sites": [["Ni", "1a", 0, 0, 0], ["Ni", "1b", 0, 0, 0.5], ["Rh", "2d", "1/3", "2/3", 0.1643], ["Zn", "2d", "1/3", "2/3", 0.6614]], "relaxed_in": "r²SCAN", "starting_structure": "a calculated one from the Alexandria database"}, "ground_state": {"method": "r²SCAN", "program": "dft", "energy_above_hull_meV_per_atom": 72, "magnetic_order": "ferromagnetic"}, "notes_on_the_results": {"notes": ["The plasma frequency is 3.82 eV in the ab plane and 4.32 along c, with a root mean square of 3.99.", "The resistivity times λ is 18.0 × 10⁻¹⁶ Ω m² in the ab plane and 18.1 along c, with a harmonic mean of 18.0.", "The mean plasma frequency is 3.70 eV for the majority spin and 1.49 eV for the minority spin, which add in squares. In these sums the two spins have 0.09 and 0.31 states per eV and atom, with root-mean-square velocities of 8.34 and 1.85 × 10⁵ m/s. With one relaxation time, the current's spin polarisation is 72%, in favour of the majority spin."]}, "run_times": {"this_property": ["r²SCAN single point with band energies, 3 runs (6 atoms, 1,152 k-points, spin-polarised): from 8 s (bands at 101 k-points) to 18 s (bands at 306 k-points) on 16 vCPUs, summing to 40 s.", "BoltzTraP2, band interpolation and Boltzmann transport, 2 runs (6 atoms, 11 bands): 17 s (101 irreducible k-points) and 18 s (306 irreducible k-points) on 4 vCPUs (AMD EPYC).", "Together these used 13 vCPU-minutes."]}}